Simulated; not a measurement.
{"formula": "Zr2InC", "space_group": "P6_3/mmc", "property": "surface energy and work function", "of": {"face": "(0 0 0 1)", "terminations": ["Zr, with C at 1.24 Å beneath it as cut", "In, with Zr at 2.52 Å beneath it as cut"]}, "method": {"name": "r²SCAN on a slab", "program": "dft", "known_error": "In our r²SCAN tests, work functions were 0.2 eV too low on average and up to 0.7 (37 faces of 16 crystals), and five elements' mean surface energies within 21% of measurement; compounds' are untested."}, "notes": ["The surface stress is rough: in our test on one face of a metal, it went from 0.8 to 1.9 N/m with the mesh and the thickness.", "The cut breaks 30.6 Zr–In (3.18 Å) bonds per nm², for the two new faces together.", "The slab's two sides differ, so its energy and stress are their means, and any pair of numbers is in the order of the terminations.", "The slab is bare and stoichiometric. A learned potential (PET-OMat) chose its cut and starting positions, from which r²SCAN relaxed it, with its middle held. A reconstruction may have been missed, and no other thickness was tried."], "values": {"mean_surface_energy_J_per_m2": 1.74, "work_function_eV": [4.52, 4.25], "mean_tensile_surface_stress_averaged_over_directions_N_per_m": 2.4, "outer_atoms_move_out_from_slab_middle_A": [{"Zr": -0.01}, {"In": -0.01}]}, "structure": {"cell": {"a": 3.363, "c": 15.029}, "sites": [["Zr", "4f", "1/3", "2/3", 0.5824], ["In", "2c", "1/3", "2/3", 0.25], ["C", "2a", 0, 0, 0]], "relaxed_in": "r²SCAN", "starting_structure": "a calculated one from the Materials Project", "slab": {"atoms": 8, "thickness_A": 15.0, "surface_cell": {"a": 3.36, "b": 3.36, "gamma": 120.0}}}, "ground_state": {"method": "r²SCAN", "program": "dft", "energy_above_hull_meV_per_atom": 0, "magnetic_order": "none"}, "run_times": {"this_property": ["The learned potential PET-OMat, first guess at the structure, which DFT may not use (8 atoms): 8 s on 4 vCPUs (Intel Xeon).", "The learned potential PET-OMat, screening and relaxations of candidate slabs, 3 runs (at most 112 atoms): from 50 s (1 face) to 2.8 min (14 faces) on 16 vCPUs (Intel Xeon), summing to 4.5 min.", "r²SCAN relaxation in a fixed cell (8 atoms, 121 k-points, cell with vacuum, 4 steps): 15 s on 4 vCPUs (AMD EPYC).", "r²SCAN relaxation in a fixed cell, 2 runs (32 atoms, 33 k-points, cell with vacuum): 31 s (5 steps) and 2.3 min (6 steps) on 16 vCPUs (AMD EPYC).", "r²SCAN single point, 4 runs (8 atoms): from 18 s (1,445 k-points) to 1.8 min (1,564 k-points) on 4 vCPUs (AMD EPYC), summing to 3.8 min.", "r²SCAN single point, 2 runs (32 atoms, 68 k-points, cell with vacuum): 40 s to 2.1 min each on 16 vCPUs (AMD EPYC).", "Together these used 3.0 vCPU-hours.", "These runs were for 3 cuts of its faces together."]}}